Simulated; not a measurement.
{"formula": "K2TcBrCl5", "space_group": "I4mm", "property": "altermagnetism and spin splitting", "method": {"name": "r²SCAN+rVV10", "program": "dft", "known_error": "Its classing of a given order agreed with a second analysis for all 137 antiferromagnets in our tests, so it is as sure as the calculated order and structure."}, "notes": ["The remaining notes are on the crystal's structure and ground state.", "Without a U, the gap in r²SCAN+rVV10 of a compound with moments on an open d shell can be several times too narrow.", "r²SCAN+rVV10 can choose the wrong magnetic order, or give one to a crystal that really has none."], "values": {"is_altermagnet": false, "largest_spin_moment_within_a_sphere_μB": 2.06}, "structure": {"cell": {"a": 6.92, "c": 9.907}, "sites": [["K", "4b", 0, 0.5, 0], ["Tc", "2a", 0, 0, 0.2491], ["Br", "2a", 0, 0, 0.5018], ["Cl", "2a", 0, 0, 0.0101], ["Cl", "8c", 0.2407, 0.2407, 0.2509]], "relaxed_in": "r²SCAN+rVV10", "starting_structure": "a calculated one from the Alexandria database"}, "ground_state": {"method": "r²SCAN+rVV10", "program": "dft", "energy_above_hull_meV_per_atom": 5, "magnetic_order": "antiferromagnetic"}, "notes_on_the_results": {"notes": ["In the calculated order, spins are parallel out to 6.92 Å, and opposed in all of the Tc–Tc pairs at 6.96 Å and in none at 9.79 Å. The real crystal's pattern can be another.", "It isn't an altermagnet, since a translation takes one spin's atoms to the other's, which makes the two spins' bands the same at every k-point. None of the orders that were searched is one."]}}